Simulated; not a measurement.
{"formula": "AgCuGa2O4", "space_group": "P-6m2", "property": "large polarons", "method": {"name": "r²SCAN, by Fröhlich's model and Feynman's solution of it, from the band masses, the Born charges and the vibrations at Γ", "program": "dft", "known_error": "In our tests on six simple semiconductors and halides, the electrons' coupling lay within 20% of the value that follows from measurements in five (listed by Devreese, arXiv:cond-mat/0004497) and was half of it in CuCl (whose measured phonon we took from memory), and holes, edges of d or f bands and compounds of Pb, Bi or Po weren't tested."}, "notes": ["Masses are in electron masses, at the polar phonons' energy from each band edge, and α is the Fröhlich coupling. The model leaves out short-range forces, which can trap a carrier whatever its α.", "The remaining notes are on the crystal's structure and ground state.", "r²SCAN binds monovalent Cu in oxides too weakly against divalent Cu and the metal, by about 0.1 eV for each Cu atom in our test against measurement. So it makes Cu₂O unstable against CuO and Cu, though the real one is stable.", "r²SCAN puts Cu's and Ag's filled d levels too high, so such a compound's gap is typically 0.8 to 1.5 eV too narrow, and can close."], "caution": "Some of these results are doubtful; see the notes after them.", "structure": {"cell": {"a": 2.976, "c": 11.923}, "sites": [["Ag", "1a", 0, 0, 0], ["Cu", "1d", "1/3", "2/3", 0.5], ["Ga", "2i", "2/3", "1/3", 0.2605], ["O", "2g", 0, 0, 0.1763], ["O", "2h", "1/3", "2/3", 0.3449]], "relaxed_in": "r²SCAN", "starting_structure": "a calculated one from the Open Quantum Materials Database"}, "values": {"electron_frohlich_coupling": 0.832, "electron_polaron_binding_meV": 55, "electron_polaron_mass_m_e": 0.55, "hole_frohlich_coupling": 2.82, "hole_polaron_binding_meV": 199, "hole_polaron_mass_m_e": 9.2, "mean_longitudinal_polar_phonon_meV": 66}, "ground_state": {"method": "r²SCAN", "program": "dft", "energy_above_hull_meV_per_atom": 31, "magnetic_order": "none"}, "notes_on_the_results": {"notes": ["ε∞ is 5.55 and ε₀ is 10.3, and 1/ε∞ − 1/ε₀, as a mean over directions, is 0.0818. The longitudinal polar modes that screen most lie between 55 and 85 meV.", "Electrons, at Γ: the conductivity mass is 0.47, and α uses ⟨√m⟩² = 0.48. Summed over the polar modes, α is 0.83, and with a mean phonon of 66 meV the length √(ħ/2mω) is 11.0 Å. The polaron is bound by 55.2 meV, and its mass is 0.55.", "Holes, at H: the conductivity mass is 4.4, and α uses ⟨√m⟩² = 5.9. Summed over the polar modes, α is 2.82, and with a mean phonon of 68 meV the length √(ħ/2mω) is 3.1 Å. The polaron is bound by 199 meV, and its mass is 9.2. With the band's anisotropy, the coupling is taken to add to the polaron's mass as α = 3.41 would in a round band. By direction and band, the masses run from about 3.4 to 21 or more, so one mass stands for them only roughly. So heavy a carrier, with so short a length, may really be a small polaron, which this model doesn't describe.", "With so narrow a calculated gap, ε∞ and a light band's mass can be far off, and the polarons' values with them."]}, "run_times": {"this_property": ["r²SCAN DFPT Γ-point phonons, permittivity and Born charges with their ground state (8 atoms, 363 k-points, 576-point k-mesh for the field's response in a reduced basis): 3.3 min on 16 vCPUs (Intel Xeon).", "r²SCAN single point with band energies, 5 runs (8 atoms, 363 k-points): from 10 s (bands at 15 k-points) to 21 s (bands at 56 k-points) on 4 vCPUs, summing to 73 s.", "Together these used 58 vCPU-minutes."]}}